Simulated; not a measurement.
{"formula": "Sc4ZnGa3", "space_group": "R-3m", "property": "orbital make-up of the electronic states", "method": {"name": "r²SCAN, with Löwdin's projections of the states", "program": "our DFT code", "known_error": "In our tests on 61 crystals, our DFT code and VASP agreed within 0.05 eV on a centre and 1 point on a share nine times in ten, but another choice of orbitals often changes a share by 10 to 60% of itself, and typically moves a centre by 0.1 eV, or by 0.3 for an early metal's d and 0.7 for a metal's p."}, "notes": ["Our DFT code projects the states on free atoms' orbitals, made orthogonal by Löwdin's method, and our own script averages over energy, so counts and shares are approximate.", "A shell's centre is the mean energy of the middle 80% of its filled states, over all its element's atoms, and its marks are the means around their 10% and 90% points. Its count includes its share of the bonds, so a formally empty shell has one too.", "In our tests against measurement (in arXiv:1505.05245 and arXiv:2007.11150), r²SCAN put the d states of Zn and Cd 1.6 to 3.2 eV too high.", "Energies are from the Fermi level, and states are counted down to −17 eV. A shell may have gaps between its marks, so its centre is a mean and needn't be a level. Weight in a distant band can pull a mark far out, and the centre too.", "Densities of states are of both spins, and are converged to about 5%, except beside narrow peaks and in dips. Those at the Fermi level are averaged over about 0.1 eV, so beside a steep edge they take in its tail.", "The rest of the states lies in shells that aren't named, such as most elements' outer s, or in no orbital, as between the atoms. Most metals' empty p shells aren't projected on, so their neighbours' counts and shares take in part of that weight.", "The d shell of Sc is wide enough to take in part of the neighbours' states, so its weight in the filled states and at the Fermi level can be too high."], "values": {"filled_shells": {"Sc 3d": {"electrons_per_atom": 2.0, "centre_eV": -1.85, "lower_mark_eV": -5.6, "upper_mark_eV": -0.2}, "Zn 3d": {"electrons_per_atom": 9.9, "centre_eV": -7.49, "lower_mark_eV": -7.6, "upper_mark_eV": -7.3}, "Ga 4s": {"electrons_per_atom": 1.3, "centre_eV": -6.71, "lower_mark_eV": -8.3, "upper_mark_eV": -3.7}, "Ga 4p": {"electrons_per_atom": 2.6, "centre_eV": -2.52, "lower_mark_eV": -5.9, "upper_mark_eV": -0.9}}, "states_at_the_fermi_level_per_eV_per_atom": 0.45, "mean_states_per_eV_per_atom_in_ranges_from_the_fermi_level": {"−1.5 to 0 eV": 0.51, "−0.3 to 0 eV": 0.54, "0 to 0.3 eV": 0.43, "0 to 1.5 eV": 0.96}, "shares_at_the_fermi_level_percent": {"Sc 3d": 80, "Ga 4p": 11, "Ga 4s": 2, "the rest": 7}, "states_at_the_fermi_level_per_eV_per_atom_of_its_element": {"Sc 3d": 0.72, "Zn 3d": 0.01, "Ga 4s": 0.022, "Ga 4p": 0.13}}, "structure": {"cell": {"a": 4.714, "c": 23.124}, "sites": [["Sc", "6c", 0, 0, 0.1253], ["Sc", "6c", 0, 0, 0.3754], ["Zn", "3a", 0, 0, 0], ["Ga", "3b", 0, 0, 0.5], ["Ga", "6c", 0, 0, 0.2529]], "relaxed_in": "r²SCAN", "starting_structure": "a calculated one from the Alexandria database"}, "ground_state": {"method": "r²SCAN", "program": "our DFT code", "energy_above_hull_meV_per_atom": 31, "magnetic_order": "none"}, "notes_on_the_results": {"notes": ["Within 1.5 eV of the Fermi level the density of states, per eV and atom and averaged over about 0.1 eV, is highest (1.60) at +1.00 eV. Within 1.5 eV of the Fermi level it is lowest (0.38) at +0.40 eV."]}, "run_times": {"this_property": ["Our DFT code, r²SCAN single point with density of states (8 atoms, 9×9×9 k-mesh, 16×16×16 k-mesh for the density of states): 22 s on 16 vCPUs (AMD EPYC)."]}}